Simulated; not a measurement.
{"formula": "Ba8MgAu2", "space_group": "C2/m", "property": "Bader charges", "method": {"name": "r²SCAN, with Bader's analysis of the density", "program": "our DFT code", "known_error": "In our tests on over 100 crystals, our DFT code's and VASP's mean charges of an element differed by 0.01 e in the median, and by about 0.3 e at most, in perchlorates, where our DFT code's match a calculation with all the electrons."}, "notes": ["Sites are numbered by element in the order of the structure's list, and are given only where an element's atoms differ by 0.05 e or more.", "A Bader charge is not an oxidation state: in a salt it's usually smaller, and in an alloy it also counts how the atoms share the space.", "Our own script averages the atoms' charges, and gives any maximum of the density on a bond between two like atoms of a non-metal or metalloid to those atoms.", "Electrons between the atoms, as in an electride, count as an atom's unless the density has a maximum there.", "The values leave out spin–orbit coupling."], "structure": {"cell": {"a": 10.885, "b": 14.997, "c": 6.486, "beta": 103.17}, "sites": [["Ba", "4g", 0, 0.2558, 0], ["Ba", "4i", 0.3693, 0, 0.2175], ["Ba", "8j", 0.1883, 0.1364, 0.6005], ["Mg", "2a", 0, 0, 0], ["Au", "4h", 0, 0.3179, 0.5]], "relaxed_in": "r²SCAN", "starting_structure": "a calculated one from the Alexandria database"}, "values": {"mean_charges_e": {"Ba": 0.73, "Mg": -1.73, "Au": -2.04}, "charges_of_unlike_sites_e": {"Ba1": 0.68, "Ba2": 0.77, "Ba3": 0.73}, "mean_basin_volumes_Å3": {"Ba": 42.7, "Mg": 71.1, "Au": 51.6}}, "ground_state": {"method": "r²SCAN", "program": "our DFT code", "energy_above_hull_meV_per_atom": 66, "magnetic_order": "none"}, "run_times": {"this_property": ["Our DFT code, r²SCAN single point with Bader charges (11 atoms, 200 k-points): 20 s on 16 vCPUs (AMD EPYC)."]}}